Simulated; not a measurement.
{"material": "amorphous Sc₀.₉Al₀.₁O₁.₅ on GaAs", "family": "amorphous insulators on silicon, germanium and other cubic channels", "design": {"channel": "GaAs", "host": "Sc", "guest": "Al", "share": 0.1, "nitrogen": 0}, "what": "one cell of amorphous Sc₀.₉Al₀.₁O₁.₅", "formula": "Al4Sc38O63", "method": "Quenched from the melt with the learned potential PET-MAD, which also gave the vibrations, and relaxed with its cell in r²SCAN (our DFT code). The gap with vibrations is from one snapshot, so its difference from the gap at rest is noisy. A gap is at Γ. It passes over one filled level for every 20 anions, and up to as many empty ones that are spread over fewer than ten atoms. Our DFT code is version 0.2.0, and VASP is version 6.6.1, in our patched build r10. PET-MAD gives forces in two ways, as the gradient of its energy and by a quicker direct prediction, which needn't agree with it. This cell was quenched with the gradient, and the glasses in the method's own check against measurements with the direct forces. The optical permittivity is from r²SCAN in VASP.", "check_against_measurements": {"summary": "This method failed its check, against internal photoemission from one group on 12 channels and photoemission from seven groups on silicon. Between channels, a change in the insulator's conduction edge over the channel's valence edge was 0.68 eV off (root mean square), where 0.5 was allowed and predicting no change gives 0.70. A change of insulator was 0.69 eV off for electrons, against 0.64, and 0.87 for holes, against 0.92. Without silica, both were about twice as far off as predicting no change. Against internal photoemission, the conduction edges of insulators other than silica lay 0.5 eV too low on silicon, on average, and 0.5 eV too high on germanium. Barriers for holes were 0.7 eV too high on average, and Al₂O₃'s and HfO₂'s on silicon 0.9 to 2.3 eV too high. Nine of the alloy channels weren't compared, SiGe among them. The channel's gap, which the barrier for electrons subtracts, is unchecked, as are the density, the permittivity and the bonds.", "properties": {}}, "caveats": ["By our own rule, a cell is partly crystallised if its cations' strongest Bragg peak is over half a perfect crystal's. Glassy ones have 0.15 to 0.4 of it, and some lie between.", "The hybrid's gaps of these glasses can miss those of real films by about 2 eV either way. Silica's is 9.9 eV against a measured 8.9 (Afanas'ev and Stesmans, 2000)."], "quench_ps": 13.8, "partly_crystallised": false, "density_g_cm3": 3.604, "optical_permittivity_zz": 4.071, "gap_ev": {"r2scan": 4.458, "hse06": 5.615, "dielectric_dependent_pbe0": 6.325, "dielectric_dependent_pbe0_with_vibrations": 5.959}, "cations": {"Al": {"anions_around": 4.75, "median_bond_angstrom": 1.802}, "Sc": {"anions_around": 5.816, "median_bond_angstrom": 2.095}}, "largest_force_left_ev_angstrom": 0.032, "structure_from_learned_potential": {"lattice_angstrom": [[10.947, 0.0, 0.0], [0.0, 10.947, 0.0], [0.0, 0.0, 10.947]], "sites_fractional": [["Sc", 0.1164, 0.1474, 0.3137], ["O", 0.6519, 0.5664, 0.119], ["O", 0.9899, 0.7258, 0.5786], ["Sc", 0.727, 0.4215, 0.4887], ["Sc", 0.8074, 0.6533, 0.1377], ["O", 0.7355, 0.3558, 0.3002], ["O", 0.9019, 0.48, 0.4476], ["Sc", 0.2441, 0.5136, 0.2168], ["O", 0.7608, 0.8446, 0.4917], ["O", 0.0876, 0.0842, 0.936], ["O", 0.781, 0.8523, 0.106], ["O", 0.36, 0.0653, 0.5086], ["O", 0.2223, 0.4003, 0.0565], ["O", 0.5578, 0.6643, 0.7858], ["Sc", 0.4524, 0.9901, 0.338], ["Al", 0.6195, 0.3616, 0.8172], ["Sc", 0.7297, 0.6247, 0.7436], ["O", 0.0193, 0.2415, 0.6419], ["Sc", 0.4123, 0.4968, 0.4811], ["Sc", 0.9153, 0.1417, 0.5044], ["O", 0.0869, 0.447, 0.2822], ["Sc", 0.1154, 0.8062, 0.2625], ["Sc", 0.6138, 0.714, 0.4481], ["Sc", 0.1667, 0.9227, 0.8345], ["O", 0.2958, 0.1492, 0.7484], ["O", 0.5333, 0.1608, 0.3538], ["O", 0.7479, 0.2453, 0.8318], ["Sc", 0.5931, 0.4372, 0.2267], ["O", 0.9872, 0.3119, 0.8818], ["O", 0.2833, 0.5739, 0.3856], ["O", 0.179, 0.7788, 0.6953], ["O", 0.0799, 0.0461, 0.4659], ["Sc", 0.7003, 0.1706, 0.995], ["Sc", 0.3805, 0.3117, 0.7333], ["O", 0.4018, 0.3784, 0.2574], ["Sc", 0.1491, 0.2605, 0.9635], ["O", 0.7264, 0.6999, 0.3121], ["O", 0.8548, 0.0474, 0.3529], ["O", 0.2208, 0.3734, 0.8056], ["Sc", 0.1913, 0.1432, 0.5947], ["Al", 0.7467, 0.9217, 0.6324], ["O", 0.6301, 0.9668, 0.2698], ["Al", 0.4584, 0.966, 0.5901], ["Sc", 0.1978, 0.6486, 0.5322], ["Sc", 0.9263, 0.3487, 0.2154], ["Sc", 0.0825, 0.8845, 0.5625], ["O", 0.9463, 0.7552, 0.2944], ["Sc", 0.552, 0.5841, 0.9629], ["O", 0.837, 0.0567, 0.6597], ["O", 0.5727, 0.5211, 0.403], ["Sc", 0.3963, 0.7348, 0.7439], ["Sc", 0.0127, 0.6902, 0.7703], ["Sc", 0.2553, 0.5192, 0.9189], ["Sc", 0.9506, 0.1367, 0.7986], ["O", 0.3959, 0.5516, 0.0707], ["O", 0.7231, 0.6131, 0.5589], ["O", 0.3958, 0.3329, 0.5534], ["O", 0.78, 0.8143, 0.7486], ["O", 0.4009, 0.9198, 0.732], ["O", 0.3306, 0.1784, 0.0038], ["O", 0.3044, 0.9307, 0.9594], ["O", 0.307, 0.6905, 0.89], ["O", 0.5868, 0.3045, 0.079], ["O", 0.8485, 0.0438, 0.9357], ["O", 0.5747, 0.0365, 0.9809], ["O", 0.5284, 0.7609, 0.016], ["O", 0.4624, 0.4199, 0.8754], ["O", 0.9005, 0.5329, 0.7356], ["Sc", 0.8768, 0.6603, 0.4526], ["O", 0.9737, 0.2625, 0.3769], ["O", 0.0165, 0.8355, 0.8861], ["Sc", 0.0527, 0.4109, 0.7236], ["Sc", 0.589, 0.9033, 0.1007], ["O", 0.7482, 0.2266, 0.4992], ["O", 0.8402, 0.6683, 0.9427], ["Sc", 0.409, 0.3376, 0.0625], ["O", 0.1805, 0.8061, 0.431], ["O", 0.8954, 0.4904, 0.1069], ["O", 0.1005, 0.9777, 0.1846], ["O", 0.119, 0.4818, 0.5644], ["O", 0.8153, 0.1814, 0.1408], ["O", 0.1908, 0.2659, 0.4414], ["O", 0.2979, 0.1141, 0.2713], ["Sc", 0.3743, 0.2398, 0.39], ["Sc", 0.8384, 0.8524, 0.9224], ["O", 0.0591, 0.2199, 0.1401], ["O", 0.3648, 0.6164, 0.6087], ["Sc", 0.9636, 0.0724, 0.0831], ["O", 0.639, 0.3774, 0.6549], ["Sc", 0.4228, 0.0634, 0.8628], ["O", 0.5268, 0.2094, 0.7912], ["Sc", 0.2708, 0.0327, 0.108], ["Sc", 0.8882, 0.4834, 0.9245], ["Sc", 0.676, 0.1827, 0.6645], ["Al", 0.0603, 0.3959, 0.4347], ["O", 0.081, 0.5542, 0.8694], ["O", 0.4877, 0.8548, 0.4736], ["O", 0.7005, 0.4858, 0.8805], ["O", 0.3998, 0.9067, 0.1788], ["Sc", 0.7943, 0.8839, 0.3054], ["O", 0.2044, 0.6914, 0.1563], ["O", 0.6084, 0.0092, 0.6331], ["Sc", 0.3505, 0.7553, 0.0567], ["Sc", 0.7112, 0.1647, 0.3136], ["O", 0.0882, 0.015, 0.6982]]}, "structure_after_r2scan": {"lattice_angstrom": [[10.819, 0.27, 0.275], [0.27, 11.052, 0.052], [0.275, 0.052, 10.896]], "sites_fractional": [["Sc", 0.1151, 0.1517, 0.3106], ["O", 0.6567, 0.5807, 0.1049], ["O", 0.0046, 0.7257, 0.5804], ["Sc", 0.7243, 0.431, 0.4761], ["Sc", 0.8074, 0.6572, 0.1292], ["O", 0.7267, 0.3678, 0.2899], ["O", 0.9018, 0.4752, 0.4303], ["Sc", 0.2492, 0.5232, 0.2116], ["O", 0.7562, 0.8394, 0.4987], ["O", 0.0837, 0.0996, 0.9279], ["O", 0.7785, 0.8539, 0.1128], ["O", 0.3569, 0.0525, 0.5078], ["O", 0.2302, 0.4123, 0.0451], ["O", 0.5566, 0.675, 0.777], ["Sc", 0.432, 0.9551, 0.3565], ["Al", 0.6161, 0.3602, 0.8455], ["Sc", 0.7313, 0.6352, 0.7381], ["O", 0.0161, 0.2457, 0.638], ["Sc", 0.4118, 0.4864, 0.4812], ["Sc", 0.9091, 0.1432, 0.5026], ["O", 0.0967, 0.444, 0.281], ["Sc", 0.1325, 0.8271, 0.2734], ["Sc", 0.6157, 0.7225, 0.4387], ["Sc", 0.1708, 0.9254, 0.8294], ["O", 0.3232, 0.1467, 0.7307], ["O", 0.541, 0.1105, 0.3316], ["O", 0.7586, 0.2447, 0.8237], ["Sc", 0.5792, 0.4657, 0.2164], ["O", 0.9841, 0.3237, 0.8791], ["O", 0.2882, 0.5707, 0.3833], ["O", 0.1858, 0.7796, 0.698], ["O", 0.0763, 0.047, 0.4593], ["Sc", 0.6911, 0.1562, 0.9871], ["Sc", 0.4025, 0.3104, 0.7234], ["O", 0.4217, 0.3556, 0.253], ["Sc", 0.1443, 0.27, 0.9645], ["O", 0.7686, 0.6836, 0.3145], ["O", 0.8329, 0.0487, 0.3622], ["O", 0.2246, 0.3611, 0.791], ["Sc", 0.1953, 0.1476, 0.5955], ["Al", 0.7419, 0.9264, 0.6338], ["O", 0.597, 0.8631, 0.3046], ["Al", 0.4495, 0.9683, 0.6114], ["Sc", 0.1958, 0.6469, 0.5343], ["Sc", 0.9316, 0.378, 0.2294], ["Sc", 0.0876, 0.8889, 0.5602], ["O", 0.9685, 0.7925, 0.3356], ["Sc", 0.5394, 0.5937, 0.9543], ["O", 0.8337, 0.0564, 0.6549], ["O", 0.5678, 0.5378, 0.3956], ["Sc", 0.3941, 0.7319, 0.7235], ["Sc", 0.0082, 0.6965, 0.7746], ["Sc", 0.2622, 0.5116, 0.8917], ["Sc", 0.9432, 0.1521, 0.7976], ["O", 0.4215, 0.5371, 0.1034], ["O", 0.7236, 0.6087, 0.5548], ["O", 0.4109, 0.3152, 0.5363], ["O", 0.7823, 0.8209, 0.7496], ["O", 0.3859, 0.9173, 0.7519], ["O", 0.3255, 0.1799, 0.0031], ["O", 0.291, 0.9274, 0.9684], ["O", 0.3354, 0.6737, 0.8941], ["O", 0.5984, 0.3212, 0.0265], ["O", 0.8489, 0.0454, 0.9325], ["O", 0.5642, 0.0278, 0.0001], ["O", 0.5239, 0.7661, 0.0174], ["O", 0.4484, 0.4283, 0.8759], ["O", 0.9022, 0.5375, 0.7309], ["Sc", 0.8867, 0.6588, 0.4589], ["O", 0.9726, 0.2635, 0.3774], ["O", 0.0173, 0.8438, 0.8862], ["Sc", 0.0555, 0.4142, 0.7171], ["Sc", 0.5806, 0.8886, 0.1183], ["O", 0.7399, 0.2427, 0.4997], ["O", 0.8487, 0.6749, 0.9315], ["Sc", 0.4125, 0.337, 0.0573], ["O", 0.2078, 0.814, 0.4361], ["O", 0.9062, 0.499, 0.0995], ["O", 0.0981, 0.9933, 0.1846], ["O", 0.1147, 0.4826, 0.553], ["O", 0.7902, 0.1594, 0.1397], ["O", 0.195, 0.2639, 0.4381], ["O", 0.2975, 0.1068, 0.2748], ["Sc", 0.3869, 0.2223, 0.3798], ["Sc", 0.8359, 0.8613, 0.9228], ["O", 0.046, 0.2328, 0.1371], ["O", 0.3489, 0.5854, 0.6236], ["Sc", 0.9604, 0.0829, 0.0806], ["O", 0.604, 0.3692, 0.6742], ["Sc", 0.4244, 0.0627, 0.8687], ["O", 0.5329, 0.204, 0.8205], ["Sc", 0.273, 0.0368, 0.1115], ["Sc", 0.8788, 0.4855, 0.9189], ["Sc", 0.67, 0.19, 0.6702], ["Al", 0.0677, 0.3888, 0.4339], ["O", 0.0899, 0.5558, 0.8494], ["O", 0.4743, 0.8306, 0.5254], ["O", 0.6959, 0.495, 0.8716], ["O", 0.3799, 0.8956, 0.189], ["Sc", 0.7984, 0.8798, 0.3142], ["O", 0.2018, 0.697, 0.1606], ["O", 0.5982, 0.0161, 0.6442], ["Sc", 0.3409, 0.7662, 0.052], ["Sc", 0.7085, 0.1802, 0.3139], ["O", 0.0987, 0.0196, 0.6926]]}, "run_times": ["r²SCAN and HSE06 on the channel's crystal in our DFT code (8 atoms): 46 s on 16 vCPUs (Intel Xeon).", "melt and quench of the insulator on the channel with PET-MAD, 10 runs (235 atoms): 627 to 3,655 s each on 16 vCPUs (AMD EPYC, Intel Xeon).", "r²SCAN relaxation of the stack in our DFT code, 10 runs (235 atoms): 264 to 605 s each on 16 vCPUs (Intel Xeon).", "melt, quench and vibrations of the glass with PET-MAD, on its energy's gradient, 6 runs (105 atoms): 2,249 to 2,988 s each on 4 vCPUs (Intel Xeon).", "r²SCAN relaxation of the glass in our DFT code, 6 runs (105 atoms): 82 to 464 s each on 16 vCPUs (AMD EPYC, Intel Xeon).", "levels of the glass in our DFT code, once with HSE06 and twice with dielectric-dependent PBE0, 6 runs (105 atoms): 220 to 344 s each on 16 vCPUs (AMD EPYC)."]}